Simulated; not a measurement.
{"reaction": "SnF3Cl → SnF3 + Cl", "what": "Loss of Cl from chlorotrifluorotin as a radical, in the gas", "about": "Each species is calculated as one uncharged molecule in vacuum, in its lowest form found, whatever its form in a real solid, liquid or vapour. Molecules are chosen to fill series, and some have never been made.", "series": ["Loss of Cl from MF3Cl as a radical, in the gas", "Loss of X from SnF3X as a radical, in the gas", "Loss of Cl from SnClZ3 as a radical, in the gas", "Loss of Cl from SnClₙF₄₋ₙ as a radical, in the gas"], "method": {"program": "The DFT code, in Gaussian basis sets, with all electrons and scalar relativity (X2C).", "structures": "Shapes, conformers and spins were searched with the learned potential OrbMol-v2. The lowest few of each spin were then relaxed in PBE0-D3(BJ), which also gave the harmonic vibrations. That used x2c-TZVPPall on C and H, and the energies' basis on other atoms.", "energies": "Single points on those structures, each with a search for lower electronic states, in x2c-TZVPPall (quadruple zeta from K on) with added diffuse functions, and with no counterpoise correction. Open shells are unrestricted, and so is a singlet where that lowers it. Each species has the spin that is lowest in ωB97M-V, which is the main method. ωB97M(2) is a double hybrid.", "CCSD(T)": "On restricted Hartree–Fock orbitals, in x2c-TZVPPall, plus MP2's change on going to x2c-QZVPPall with added diffuse functions. Hf to Hg instead have cc-pwCVTZ-PP and cc-pwCVQZ-PP, with core potentials. The valence is correlated, with any shells just under it, and the rest is frozen. It isn't extrapolated to a complete basis.", "thermal_terms": "An ideal gas at 1 bar, of rigid rotors with PBE0-D3(BJ)'s unscaled harmonic vibrations. The entropy of modes under about 100 cm⁻¹ is damped by Grimme's formula. Only one conformer counts, so entropies and free energies of floppy molecules are rough. All the methods share these terms, and the spin–orbit shift.", "charges_and_bond_orders": "Intrinsic charges and spin populations come from the DFT code's own form of intrinsic atomic orbitals, and bond orders are Wiberg–Mayer indices in similar orbitals.", "spin_orbit_coupling": "Its shift is that of self-consistent two-component PBE0, in a triple-zeta basis with spin–orbit core potentials on heavy atoms. A light degenerate radical has its first-order lowering instead, and a free F, Cl or Br atom has its hydride's shift plus that lowering (an atom's from the DFT code's built-in PBE atom)."}, "check_against_measurements": "On 36 measured main-group bond enthalpies (nearly all to H, halogens or alkyls, and none of them to Ga or In), ωB97M-V is off by a mean of 10 kJ/mol (3.1%), and passes the marks that were set beforehand. Its changes between like molecules are 18% off, and 40 of the 40 clear ones have the right sign. The other methods' mean errors are PBE0-D3(BJ) 4.7% on 39, r²SCAN-D4 5.4% on 39, ωB97M(2) 3.3%, CCSD(T) 3.3% on 38. Cases that the two ωB97M functionals were probably fitted to don't count for those.", "check_of_the_search": "Of 139 random reactions that were searched again, with 2.5 times the effort and other random starts, 0 of 263 species and 2 of 32 saddles came out over 4 kJ/mol lower. The largest fall in a barrier was 41 kJ/mol (13%). The reaction enthalpies moved by a mean of 0.1 kJ/mol (0.04%). That leaves out 1 whose repeat hadn't ended.", "products_less_reactants": {"enthalpy_at_298_K_kJ_per_mol": {"ωB97M-V": 349.0, "PBE0-D3(BJ)": 343.7, "r²SCAN-D4": 343.0, "ωB97M(2)": 350.7, "CCSD(T)": 350.0}, "agreement": "The 5 values agree on its sign. They span 8 kJ/mol, or 2% of ωB97M-V's.", "its_parts_kJ_per_mol": {"ωB97M-V electronic energy": 355.5, "spin–orbit shift": -3.7, "PBE0-D3(BJ) zero-point energy": -5.0, "heating to 298 K": 2.2}, "PBE0-D3(BJ)_entropy_at_298_K_J_per_mol_K": 135, "ωB97M-V_Gibbs_energy_at_1_bar_kJ_per_mol": {"298 K": 309, "500 K": 281, "700 K": 253}, "D3(BJ)_dispersion's_part_of_PBE0's_value_kJ_per_mol": 4.3}, "the_broken_bond_in_PBE0-D3(BJ)": {"ligand": "Cl", "distances_Å": {"Sn–Cl": 2.264}, "bond_order": 0.93, "relaxed_force_constant_N_per_m": 277, "ligand's_intrinsic_charge_e": -0.3, "ligand's_Bader_charge_e": -0.49, "electronic_energy_to_part_the_unrelaxed_fragments_kJ_per_mol": 352, "their_relaxation_afterwards_kJ_per_mol": {"the rest": -3, "the ligand": 0}}, "ceilings_on_the_rate": {"method": "A rough ceiling, as no path was searched: the equilibrium constant, times the rate at which the two products would rejoin if every collision of hard spheres 5 Å across did so, and at most kT/h. A barrier to rejoining, a change of spin or the need to line up makes the real rate lower, perhaps by powers of ten. It's the forward rate alone, in the high-pressure limit, so a small molecule at a reactor's pressure can be far slower, and a surface far faster. The rates aren't checked against measurements, and an error of 10 kJ/mol changes one 8-fold at 300 °C. The methods share their entropies, whose error can be tenfold too, and isn't in the spread.", "200 °C": {"log10_of_the_rate_per_s": {"ωB97M-V": -21.6, "PBE0-D3(BJ)": -21.0, "r²SCAN-D4": -20.9, "ωB97M(2)": -21.8, "CCSD(T)": -21.7}, "spread_across_methods_in_powers_of_ten": 0.8, "in_ωB97M-V": {"set_by": "the products' parting", "ΔH_kJ_per_mol": 349, "log10_of_the_prefactor_of_exp(−ΔH/RT)_per_s": 16.9}}, "300 °C": {"log10_of_the_rate_per_s": {"ωB97M-V": -14.9, "PBE0-D3(BJ)": -14.4, "r²SCAN-D4": -14.3, "ωB97M(2)": -15.0, "CCSD(T)": -15.0}, "spread_across_methods_in_powers_of_ten": 0.7, "in_ωB97M-V": {"set_by": "the products' parting", "ΔH_kJ_per_mol": 349, "log10_of_the_prefactor_of_exp(−ΔH/RT)_per_s": 16.9}}, "400 °C": {"log10_of_the_rate_per_s": {"ωB97M-V": -10.2, "PBE0-D3(BJ)": -9.8, "r²SCAN-D4": -9.7, "ωB97M(2)": -10.3, "CCSD(T)": -10.3}, "spread_across_methods_in_powers_of_ten": 0.6, "in_ωB97M-V": {"set_by": "the products' parting", "ΔH_kJ_per_mol": 349, "log10_of_the_prefactor_of_exp(−ΔH/RT)_per_s": 16.9}}}, "species": [{"species": "SnF3Cl", "name": "chlorotrifluorotin", "formula": "ClF3Sn", "spin": "singlet", "starts_relaxed": {"by the learned potential": 16, "by DFT, until clearly higher": 3}, "in_PBE0-D3(BJ)": {"bonds_to_the_centre": [{"ligand": "F", "count": 3, "distances_Å": {"Sn–F": 1.884}, "bond_order": 0.64, "relaxed_force_constant_N_per_m": 432, "ligand's_intrinsic_charge_e": -0.57}, {"ligand": "Cl", "count": 1, "distances_Å": {"Sn–Cl": 2.264}, "bond_order": 0.93, "relaxed_force_constant_N_per_m": 277, "ligand's_intrinsic_charge_e": -0.3}], "angles_degrees": {"Cl–Sn–F": [112], "F–Sn–F": [107]}, "centre's_charge_e": {"intrinsic": 2.0, "Bader": 2.56}, "dipole_moment_D": 1.53, "highest_filled_level_eV": -10.63, "orbital_gap_eV": 7.21, "zero_point_energy_kJ_per_mol": 19.1, "entropy_at_298_K_J_per_mol_K": 346, "strongest_harmonic_infrared_bands_[cm⁻¹,km/mol]": [[169, 47], [186, 49], [412, 38], [659, 54], [674, 174]], "atoms_Å": "Sn 0.000 0.000 0.000; F 1.418 -1.009 -0.720; F 0.623 1.767 0.197; F -0.335 -0.667 1.730; Cl -1.846 -0.096 -1.307"}}, {"species": "SnF3", "name": "tin trifluoride", "formula": "F3Sn", "spin": "doublet", "⟨S²⟩_in_ωB97M-V": 0.754, "starts_relaxed": {"by the learned potential": 16, "by DFT, until clearly higher": 3}, "in_PBE0-D3(BJ)": {"bonds_to_the_centre": [{"ligand": "F", "count": 3, "distances_Å": {"Sn–F": 1.909}, "bond_order": 0.68, "relaxed_force_constant_N_per_m": 369, "ligand's_intrinsic_charge_e": -0.56}], "angles_degrees": {"F–Sn–F": [106]}, "centre's_charge_e": {"intrinsic": 1.69, "Bader": 2.07}, "centre's_intrinsic_spin_population": 0.69, "dipole_moment_D": 3.1, "highest_filled_level_eV": -8.77, "orbital_gap_eV": 3.22, "zero_point_energy_kJ_per_mol": 14.0, "entropy_at_298_K_J_per_mol_K": 316, "strongest_harmonic_infrared_bands_[cm⁻¹,km/mol]": [[150, 20], [182, 33], [613, 29], [625, 204]], "atoms_Å": "Sn 0.000 0.000 0.000; F -1.341 -0.200 -1.345; F -0.804 1.044 1.382; F 1.346 1.113 -0.772"}}, {"species": "Cl", "name": "chlorine atom", "formula": "Cl", "smiles": "[Cl]", "spin": "doublet", "⟨S²⟩_in_ωB97M-V": 0.752}], "run_times": ["search over shapes, conformers and spins, with the learned potential OrbMol-v2, 2 runs (4 to 5 atoms): 10 to 19 s each on 4 vCPUs (AMD EPYC).", "PBE0-D3(BJ) relaxations and vibrations, in the DFT code, 3 runs (1 to 5 atoms): 5 to 202 s each on 4 vCPUs (AMD EPYC, Intel Xeon).", "single points in four functionals, with PBE0's charges and bond orders, in the DFT code, 3 runs (1 to 5 atoms): 7 to 53 s each on 4 vCPUs (AMD EPYC, Intel Xeon).", "PBE0 single points without and with spin–orbit coupling, in the DFT code, 3 runs (2 to 5 atoms): 3 to 27 s each on 4 vCPUs (AMD EPYC).", "CCSD(T) in a triple-zeta basis, and MP2 in a quadruple-zeta one, in the DFT code, 2 runs (4 to 5 atoms): 32 to 33 s each on 8 vCPUs (AMD EPYC).", "CCSD(T) in a triple-zeta basis, and MP2 in a quadruple-zeta one, in the DFT code (1 atoms): 4 s on 4 vCPUs (AMD EPYC).", "PBE0-D3(BJ) single points of the two unrelaxed fragments, in the DFT code (4 atoms): 7 s on 4 vCPUs (AMD EPYC)."]}